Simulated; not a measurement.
{"material": "amorphous Si₇₁Zr₂₀B₉ oxide", "family": "silicate glasses and oxynitrides", "design": {"base": "Si", "second": "B", "second_percent": 9, "third": "Zr", "third_percent": 20, "fourth": null, "fourth_percent": 0, "nitrogen": 0}, "nominal_atomic_percent": {"B": 3.05, "O": 66.16, "Si": 24.03, "Zr": 6.77}, "method": "One cell of this glass, which learned potentials quenched from the melt and DFT then relaxed. One cell's values scatter about the glass's. Springs kept the hot anions from pairing. So fast a quench leaves more disorder than a real glass has, and the composition may really crystallise or unmix. VASP then calculated the cells in r²SCAN+rVV10 at one k-point, without spin. A cell counts as relaxed if no force is over 0.15 eV/Å. A learned potential proposes how the ions follow a strain or a field, and directions in which it slides are pinned. That can leave one cell's modulus a fifth too high. The moduli are Voigt's averages, an upper bound. Neighbours are counted within 1.32 times the cation's usual distance to its three nearest anions, and their means are over the cations. The mean bond length averages each kind of bond's median. The formation energy is from the elements' crystals and molecules, whose runs had their own cutoff and k-meshes, with no correction. The electrons' responses are plain r²SCAN's. The spectrum is of independent electrons on a finer mesh, with the empty bands raised by HSE06's shift. Tauc's line is fitted where α is 30,000 to 200,000 per cm, and no gap is given where it ends well below the cells' lowest transitions. The index is at 633 nm, from ε∞ in a finite field, with that spectrum's dispersion.", "check_against_measurements": {"summary": "Against measurements on dense films and bulk glasses of oxides and oxynitrides, this method's mean error, and its root-mean-square error in a change, were: density 1% low and 5% (45 cases); Young's modulus 18% low and 21% (29 cases); index 1% high and 3% (34 cases); dielectric constant κ 3% low and 37% (76 cases); Tauc gap 13% low and 23% (31 cases, and 1 with no value). Over amorphous materials of all sorts, they were 1% high and 2% for 50 bond lengths, and 1% high and 13% for 53 coordination numbers. No formation energy or thermal conductivity was compared.", "properties": {"density": {"bar": "met", "least_change_taken_as_resolved": "12%"}, "Young's modulus": {"bar": "missed, with an error in a change of 21% (23% among films), against a bar of 11% and 64% for predicting no change", "least_change_taken_as_resolved": "26%"}, "refractive index": {"bar": "missed, with an error in a change of 4.1% among films, against a bar of 3.5% and 19% for predicting no change", "least_change_taken_as_resolved": "7%"}, "dielectric constant κ": {"bar": "missed, with an error in a change of 37% (45% among films), against a bar of 15% and 90% for predicting no change", "least_change_taken_as_resolved": "57%"}, "Tauc gap": {"bar": "missed, with an error in a change of 23%, against a bar of 9% and 39% for predicting no change", "least_change_taken_as_resolved": "26%"}, "mean bond length": {"bar": "missed, with an error in a change of 2.7% among films, against a bar of 2% and 22% for predicting no change", "least_change_taken_as_resolved": "4%"}, "mean coordination number": {"bar": "missed, with an error in a change of 13% (15% among films), against a bar of 10% and 69% for predicting no change", "least_change_taken_as_resolved": "17%"}}}, "atoms_in_the_cell": {"B": 2, "O": 67, "Si": 25, "Zr": 7}, "density_g_per_cm3": 2.85, "youngs_modulus_gpa": 68.103, "mean_coordination": 4.265, "mean_bond_length_angstrom": 1.738, "formation_energy_ev_per_atom": -3.068, "bulk_modulus_gpa": 44.485, "shear_modulus_gpa": 27.354, "failures": [], "structure_from_the_learned_potential": {"cubic_cell_side_angstrom": 11.284, "positions_angstrom": {"B": [[3.602, 10.17, 6.972], [3.708, 8.481, 3.46]], "O": [[7.976, 0.02, 5.002], [3.379, 9.259, 4.483], [4.788, 9.691, 7.382], [6.691, 8.462, 0.792], [5.53, 1.315, 5.024], [7.398, 6.438, 5.621], [6.07, 4.663, 4.267], [10.313, 6.53, 10.457], [5.068, 8.125, 3.133], [2.482, 10.88, 2.501], [9.612, 3.972, 10.968], [7.615, 9.069, 3.143], [1.427, 2.95, 10.503], [7.862, 2.712, 8.775], [6.113, 4.091, 10.517], [1.636, 5.419, 0.085], [9.271, 3.575, 6.795], [3.687, 0.138, 6.276], [2.549, 7.001, 6.681], [2.387, 9.624, 7.201], [8.682, 5.203, 8.782], [5.83, 1.25, 7.718], [7.736, 2.604, 4.882], [9.025, 8.377, 5.914], [11.253, 4.585, 9.032], [7.825, 3.089, 1.329], [0.355, 7.849, 1.316], [5.463, 10.624, 3.494], [3.774, 4.027, 0.149], [3.563, 4.409, 3.408], [0.994, 3.889, 3.883], [3.441, 4.902, 8.091], [1.958, 3.169, 1.694], [6.402, 8.85, 5.333], [4.823, 5.928, 6.087], [2.925, 8.102, 2.4], [10.691, 7.993, 3.805], [4.713, 6.496, 10.96], [5.752, 9.185, 9.723], [0.329, 8.29, 6.273], [6.023, 1.309, 0.383], [9.889, 10.669, 10.032], [10.746, 1.993, 8.977], [1.178, 7.778, 8.767], [7.193, 1.069, 2.795], [4.093, 2.557, 9.168], [4.581, 7.261, 8.327], [2.467, 8.537, 11.208], [6.986, 8.155, 7.661], [8.496, 10.172, 0.894], [7.242, 0.378, 9.741], [9.334, 0.034, 7.184], [5.492, 5.278, 1.712], [9.119, 7.575, 1.69], [4.624, 10.056, 0.655], [5.407, 2.836, 2.47], [10.406, 3.131, 2.055], [2.852, 1.896, 3.898], [10.8, 5.68, 2.51], [10.469, 10.309, 4.978], [6.756, 4.368, 6.995], [10.105, 1.617, 5.193], [11.173, 10.599, 1.089], [9.482, 1.339, 0.341], [3.951, 2.759, 6.572], [9.764, 4.179, 4.352], [1.721, 2.927, 7.926]], "Si": [[9.856, 11.014, 0.307], [0.617, 3.085, 9.097], [9.498, 0.155, 5.595], [3.831, 6.256, 7.312], [5.125, 4.346, 2.995], [5.536, 8.558, 8.278], [10.458, 8.707, 5.249], [9.925, 5.105, 9.837], [2.376, 3.284, 3.259], [4.832, 1.401, 6.518], [7.495, 7.965, 6.14], [9.251, 2.996, 5.295], [2.187, 3.899, 0.28], [8.034, 8.734, 1.632], [10.863, 4.212, 3.177], [7.06, 1.209, 4.405], [6.153, 9.221, 3.806], [10.556, 7.251, 2.372], [9.361, 2.9, 0.853], [6.6, 2.093, 1.688], [8.118, 4.022, 7.833], [3.298, 3.287, 7.974], [5.082, 4.976, 0.108], [6.258, 5.299, 5.737], [1.597, 8.178, 7.268]], "Zr": [[9.118, 0.863, 8.92], [6.009, 2.206, 9.629], [3.636, 0.044, 4.002], [1.59, 9.559, 1.413], [4.454, 8.096, 0.829], [0.959, 7.075, 10.62], [6.392, 10.421, 11.12]]}}, "structure_relaxed_by_dft": {"cubic_cell_side_angstrom": 11.236, "positions_angstrom": {"B": [[3.594, 10.167, 6.995], [3.671, 8.437, 3.437]], "O": [[7.941, 0.008, 4.966], [3.332, 9.226, 4.458], [4.771, 9.722, 7.464], [6.653, 8.417, 0.821], [5.5, 1.326, 4.969], [7.369, 6.413, 5.735], [6.101, 4.699, 4.219], [10.287, 6.516, 10.405], [5.031, 8.053, 3.141], [2.478, 10.885, 2.481], [9.591, 3.962, 10.923], [7.584, 8.97, 3.18], [1.418, 2.9, 10.454], [7.851, 2.67, 8.768], [6.103, 4.07, 10.426], [1.641, 5.364, 0.104], [9.229, 3.536, 6.76], [3.68, 0.172, 6.281], [2.536, 6.982, 6.603], [2.381, 9.597, 7.172], [8.635, 5.179, 8.738], [5.862, 1.293, 7.64], [7.703, 2.595, 4.814], [8.973, 8.384, 5.895], [11.205, 4.546, 8.975], [7.784, 3.103, 1.317], [0.39, 7.851, 1.287], [5.446, 10.557, 3.508], [3.78, 3.959, 0.135], [3.563, 4.432, 3.393], [1.002, 3.897, 3.876], [3.376, 4.895, 8.075], [1.979, 3.117, 1.703], [6.328, 8.784, 5.366], [4.777, 5.839, 6.043], [2.908, 8.098, 2.345], [10.64, 7.929, 3.781], [4.66, 6.444, 10.844], [5.604, 9.062, 9.825], [0.317, 8.274, 6.237], [5.977, 1.32, 0.372], [9.818, 10.579, 10.017], [10.68, 1.944, 8.943], [1.189, 7.727, 8.71], [7.161, 1.043, 2.744], [4.055, 2.521, 9.105], [4.575, 7.227, 8.245], [2.494, 8.507, 11.102], [6.986, 8.223, 7.724], [8.441, 10.143, 0.949], [7.16, 0.315, 9.683], [9.331, 0.014, 7.123], [5.473, 5.282, 1.666], [9.099, 7.54, 1.652], [4.583, 10.045, 0.734], [5.386, 2.846, 2.465], [10.368, 3.098, 2.057], [2.861, 1.918, 3.945], [10.79, 5.652, 2.441], [10.441, 10.27, 4.889], [6.71, 4.286, 6.971], [10.074, 1.619, 5.122], [11.124, 10.573, 1.119], [9.412, 1.332, 0.335], [3.953, 2.799, 6.518], [9.721, 4.201, 4.326], [1.698, 2.88, 7.868]], "Si": [[9.799, 10.962, 0.337], [0.601, 3.038, 9.05], [9.474, 0.155, 5.532], [3.797, 6.222, 7.257], [5.125, 4.369, 2.973], [5.498, 8.542, 8.318], [10.404, 8.674, 5.204], [9.888, 5.092, 9.786], [2.387, 3.289, 3.266], [4.826, 1.435, 6.469], [7.457, 7.961, 6.194], [9.212, 2.995, 5.246], [2.19, 3.841, 0.281], [8.0, 8.684, 1.658], [10.828, 4.207, 3.154], [7.027, 1.19, 4.356], [6.112, 9.14, 3.826], [10.542, 7.224, 2.328], [9.321, 2.894, 0.849], [6.566, 2.1, 1.671], [8.082, 3.975, 7.81], [3.263, 3.28, 7.92], [5.06, 4.945, 0.065], [6.237, 5.26, 5.731], [1.592, 8.154, 7.213]], "Zr": [[9.061, 0.801, 8.872], [5.968, 2.182, 9.571], [3.611, 0.052, 4.0], [1.637, 9.575, 1.348], [4.458, 8.047, 0.781], [0.991, 7.029, 10.566], [6.341, 10.391, 11.135]]}}, "run_times": ["melt and quench on the learned potential PET-MAD-S 1.6 (with VASP's single points, to correct its pressure), 6 runs (98 to 103 atoms): 6,332 to 8,855 s each on 4 vCPUs (AMD EPYC).", "r²SCAN+rVV10 relaxation in VASP, 6 runs (98 to 103 atoms): 296 to 762 s each on 16 vCPUs (AMD EPYC, Intel Xeon).", "r²SCAN response to a field in VASP, 4 runs (98 to 103 atoms): 759 to 3,387 s each on 16 vCPUs (AMD EPYC, Intel Xeon).", "r²SCAN+rVV10 force constants in VASP, 4 runs (98 to 103 atoms): 474 to 570 s each on 16 vCPUs (AMD EPYC, Intel Xeon).", "r²SCAN+rVV10 elastic constants in VASP, 6 runs (98 to 103 atoms): 629 to 1,182 s each on 16 vCPUs (AMD EPYC, Intel Xeon).", "HSE06 levels in VASP, 4 runs (98 to 103 atoms): 159 to 238 s each on 16 vCPUs (AMD EPYC, Intel Xeon).", "r²SCAN optical spectrum in VASP, 4 runs (98 to 103 atoms): 385 to 1,317 s each on 16 vCPUs (AMD EPYC, Intel Xeon)."]}